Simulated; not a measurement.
{"formula": "Na4ZnFeO6", "space_group": "C2", "property": "relaxed structure and formation energy", "method": {"name": "r²SCAN+U (U = 2.5 eV on Fe)", "program": "dft", "known_error": "On oxides and halides with a U in our tests, it missed measured formation enthalpies by 0.03 eV per atom and volumes by 1% on average. Its competing phases and elements may have used any of our builds. Put on one zero, their energies agreed within 0.13 meV per atom in nine of ten, but about one magnetic run in fifty ended in another state."}, "notes": ["A learned potential took the relaxation's first steps, and DFT finished it. No distortion of lower symmetry was looked for, except any that an order of spins or orbitals brings, so the crystal may be unstable against one.", "The hull is built from a list of measured and predicted phases of these elements, in the same method. Most of those were relaxed by a learned potential and then loosely by DFT, which in a few left the potential's cell as it was.", "The energies of the metals with a U, and of O₂, F₂ and Cl₂, each have a shift that is fitted to measured formation enthalpies.", "A label such as Na1 counts that element's sites, in the structure's order.", "The formation energy is relative to bcc Na, hcp Zn, Fe's fitted energy and O₂'s fitted energy.", "Our list of phases has no other structure of this formula, so none was compared.", "Its gap is called direct or indirect in the zone of the magnetic cell, which is twice as large as the crystal's primitive cell and folds its bands.", "In our tests on oxides, the gap in r²SCAN with a U missed measured ones by 0.5 eV on average, and was about as often too wide as too narrow.", "r²SCAN+U can choose the wrong magnetic order, or give one to a crystal that really has none."], "caution": "Some of these results are doubtful; see the notes after them.", "structure": {"cell": {"a": 5.383, "b": 9.113, "c": 5.616, "beta": 110.14}, "sites": [["Na", "2a", 0, 0, 0], ["Na", "2a", 0, 0.318, 0], ["Na", "2a", 0, 0.659, 0], ["Na", "2b", 0, 0.1576, 0.5], ["Zn", "2b", 0, 0.8231, 0.5], ["Fe", "2b", 0, 0.4856, 0.5], ["O", "4c", 0.1909, 0.647, 0.7032], ["O", "4c", 0.229, 0.4746, 0.3057], ["O", "4c", 0.2278, 0.3528, 0.7118]], "relaxed_in": "r²SCAN+U (U = 2.5 eV on Fe)", "before_relaxation": {"source": "a calculated one from the Open Quantum Materials Database", "space_group": "C2", "cell": {"a": 5.371, "b": 9.265, "c": 5.569, "beta": 109.4}, "sites": [["Na", "2a", 0, 0, 0], ["Na", "2a", 0, 0.3157, 0], ["Na", "2a", 0, 0.6634, 0], ["Na", "2b", 0, 0.1584, 0.5], ["Zn", "2b", 0, 0.8254, 0.5], ["Fe", "2b", 0, 0.4916, 0.5], ["O", "4c", 0.1967, 0.6462, 0.7072], ["O", "4c", 0.2217, 0.4777, 0.2968], ["O", "4c", 0.2361, 0.3525, 0.7074]]}}, "values": {"formation_energy_eV_per_atom": -1.484, "energy_above_hull_meV_per_atom": 52, "band_gap_eV": 0.32, "gap_is_direct": false, "least_direct_gap_eV": 0.34, "density_g_per_cm3": 3.97, "volume_Å3_per_atom": 10.78, "magnetic_order": "antiferromagnetic", "kind_of_order_is_decided_in_this_method": true, "net_moment_μB_per_formula_unit": 0.0, "dimensions_of_bonding": 3, "is_polar": true, "nearest_neighbours_Å": {"Fe–O": 1.84, "Zn–O": 2.03, "Na–O": 2.22}, "neighbours": {"Na1": "6 O (2 at 2.22, 2 at 2.33 and 2 at 2.62 Å) [NaO₆ octahedron, uneven bonds, angles 72 to 110°]", "Na2": "6 O (2 at 2.25, 2 at 2.36 and 2 at 2.46 Å) [NaO₆ octahedron, angles 71 to 101°]", "Na3": "6 O (2 at 2.24, 2 at 2.41 and 2 at 2.50 Å) [NaO₆ octahedron, uneven bonds, angles 72 to 104°]", "Na4": "6 O (2 at 2.24, 2 at 2.25 and 2 at 2.32 Å) [NaO₆ octahedron, angles 76 to 101°]", "Zn": "6 O (4 at 2.03 and 2 at 2.20 Å) [ZnO₆ octahedron, angles 74 to 97°]", "Fe": "6 O (2 at 1.84, 2 at 1.91 and 2 at 1.93 Å) [FeO₆ octahedron, angles 81 to 98°]", "O1, O2 and O3": "1 Fe at 1.84 to 1.93 Å, 1 Zn at 2.03 to 2.20 Å and 4 Na at 2.22 to 2.62 Å"}, "shortest_distances_of_other_pairs_Å": {"Na–Na": 2.9, "Na–Fe": 2.99, "Na–Zn": 3.05, "Zn–Fe": 3.07}, "lowest_mixture_of_other_formulas": [{"formula": "Na2FeO3", "space_group": "C2/c", "share_of_atoms": 0.5, "formation_energy_eV_per_atom": -1.655, "structure_is_from": "our own calculations"}, {"formula": "Na2O2", "space_group": "P-62m", "share_of_atoms": 0.333, "formation_energy_eV_per_atom": -1.27, "structure_is_from": "the Materials Project"}, {"formula": "ZnO", "space_group": "P6_3mc", "share_of_atoms": 0.167, "formation_energy_eV_per_atom": -1.71, "structure_is_from": "the Materials Project"}], "energy_above_that_mixture_meV_per_atom": 52}, "notes_on_the_results": {"notes": ["Through their 6 O, Na1 to Na3 each share edges with 8 Na, 2 Zn and 2 Fe, and corners with 2 Na (Na–O–Na 160 to 165°), 2 Zn and 2 Fe. Through its 6 O, Na4 shares edges with 6 Na, 3 Zn and 3 Fe, and corners with 6 Na (Na–O–Na 160 to 165°). Through its 6 O, Zn shares edges with 9 Na and 3 Fe, and corners with 6 Na. Through its 6 O, Fe shares edges with 9 Na and 3 Zn, and corners with 6 Na.", "In its magnetic order, a distortion strains the crystal by up to 0.4% and shifts atoms by up to 0.02 Å, which is averaged out in the structure that is given. Before that averaging, Fe has 6 O at 1.83 to 1.95 Å.", "Occupations of the d shells' natural orbitals, out of 1 for each spin, with U = 2.5 eV on Fe: Fe, majority 0.99 × 3, 0.71, 0.69 and minority 0.43 × 2, 0.23, 0.20, 0.18.", "The electrons with a U may settle in several states, and this is the lowest that a search found in this cell."]}, "run_times": {"relaxation_and_ground_state": ["The learned potential PET-OMat, first guess at the structure, which DFT may not use (12 atoms): 17 s on 4 vCPUs (AMD EPYC).", "r²SCAN+U single point, 17 runs (12 atoms): from 21 s (96 k-points, spin-polarised, light settings) to 93 s (84 k-points, spin-polarised) on 4 vCPUs (Intel Xeon), summing to 12 min.", "r²SCAN+U single point, 21 runs (spin-polarised): from 7 s (24 atoms, 50 k-points, light settings) to 52 s (24 atoms, 144 k-points) on 16 vCPUs, summing to 5.5 min.", "r²SCAN+U search for the lowest filling of the orbitals, 2 runs (spin-polarised, light settings): 23 s (12 atoms, 3×3×3 k-mesh) and 33 s (24 atoms, 12 k-points) on 4 vCPUs (Intel Xeon).", "r²SCAN+U relaxation, 2 runs (spin-polarised): 32 s (12 atoms, 288 k-points, 9 steps) and 36 s (24 atoms, 84 k-points, 7 steps) on 16 vCPUs (Intel Xeon).", "r²SCAN+U single point with band energies, 2 runs (24 atoms, 144 k-points, spin-polarised): 78 s (bands at 36 k-points) and 2.4 min (bands at 276 k-points) on 16 vCPUs (Intel Xeon).", "Together these used 3.7 vCPU-hours."]}}